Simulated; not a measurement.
{"formula": "NdIr2B2", "space_group": "Fddd", "property": "optical response and colour of a metal", "method": {"name": "r²SCAN", "program": "our DFT code", "known_error": "In our tests on 21 metals, its reflectance near 633 nm missed the measured one by 4 percentage points in the median, but by 19 to 28 in copper, TiN and AuAl₂, and in an earlier test by 38 in VN."}, "notes": ["The spectrum is that of independent particles, without local fields or spin–orbit coupling. The free electrons' damping isn't calculated, but taken as 0.1 eV. The transitions between bands are smeared by 0.1 eV, and their lifetimes, which would smooth peaks and dips, are left out.", "A reflectance is a flat surface's at normal incidence, and the colour is that of its mirror reflection in daylight. They and ε are means over polarisations. The film is free-standing and has that mean ε, and the sunlight is AM1.5G. The sphere is far smaller than the wavelength, and a value for a range is a mean over photon energy. The dip is the lowest clear local minimum from 390 to 750 nm, and its place is only rough.", "The 4f electrons of Nd are held in the core, so every transition from or to them is missing.", "The lowest plasmon is taken as the first energy at which ε₁ rises through zero with an ε₂ under 2, or under 5 if that zero is sharp. The strongest peak of energy loss can lie far higher. Over 8 eV ε₁ often grazes zero, so the plasmon can be many eV wide, and another zero could have counted. Its energy hasn't been tested against measurement.", "The remaining notes are on the crystal's structure and ground state.", "Nd is calculated as trivalent, with its 4f electrons held in the core, so their moment and levels are left out. Its PAW file is pslibrary's, regenerated with an added f projector that was set by agreement with VASP.", "The ground state's values with spin–orbit coupling are our DFT code's without it, plus the changes that VASP finds in r²SCAN, since our DFT code can't add it with our PAW files that hold 4f electrons in the core."], "caution": "The crystal's structure or ground state is in some doubt; see the notes after the results.", "structure": {"origin_choice": 2, "cell": {"a": 6.052, "b": 9.384, "c": 10.576}, "sites": [["Nd", "8a", 0.125, 0.125, 0.125], ["Ir", "16g", 0.125, 0.125, 0.4948], ["B", "16f", 0.125, 0.4461, 0.125]], "relaxed_in": "r²SCAN", "starting_structure": "a calculated one from the Materials Project"}, "values": {"unscreened_plasma_energy_of_free_electrons_eV": 3.96, "least_unscreened_plasma_energy_over_polarisations_eV": 3.23, "polarisation_of_plasmon_and_onset": "along a", "lowest_plasmon_eV": 12.56, "interband_onset_eV": null, "reflectance_percent": {"450 nm": 42, "550 nm": 38, "633 nm": 37, "650 nm": 36}, "permittivity_at_633_nm": {"ε1": 8.2, "ε2": 11}, "dip_in_reflectance": {"wavelength_nm": 700, "reflectance_percent": 35}, "interband_ε2": {"0.5 eV": 50, "0.75 eV": 23, "1 eV": 14, "1.25 eV": 9.5, "1.5 eV": 9.9, "2 eV": 11, "3 eV": 16, "5 eV": 8.3}, "colour_CIELAB": {"L*": 68, "a*": 0, "b*": -5, "C*": 5}, "sunlight_absorbed_by_an_opaque_piece_percent": 52, "daylight_through_a_10_nm_film_percent": 35, "width_of_hyperbolic_range_eV": 0.0, "absorption_of_a_small_sphere_in_water_um2_per_um3": {"400 to 700 nm": 11, "700 to 1350 nm": 9.8}, "mean_interband_ε2_from_800_to_2500_nm": 18}, "ground_state": {"method": "r²SCAN", "program": "our DFT code", "energy_above_hull_meV_per_atom": 0, "magnetic_order_without_4f_moments": "none"}, "notes_on_the_results": {"notes": ["The free electrons' plasma energy is 3.96 eV (4.9 along a, 3.6 along b and 3.2 along c). The plasmon is given for light polarised along a, where the crystal conducts best. That polarisation's ε₁ first rises through zero at 1.55 eV, but with an ε₂ of 7.5 that is too damped to count as a plasmon. The lowest zero that is sharp, or has little loss, is the plasmon at 12.56 eV.", "Up to 8 eV, the mean ε₂ of the transitions between bands has a local peak of 16 at 3.1 eV. For light polarised along a, the ε₂ of the transitions between bands is already over 1 at 0.3 eV, the lowest energy that is looked at, so no onset is given. A clear window, in which it stays under 1 just above the plasmon, is looked for only where the plasmon lies under 5 eV.", "At 633 nm, by axis, ε is 5.3 + 7.0i along a, 8.3 + 9.1i along b and 11 + 17i along c. Depending on the polarisation, it reflects 30% along a, 35% along b and 45% along c, a contrast of 16 points by the unrounded values.", "Between 0.5 and 5 eV, a small sphere of it in water absorbs with its most prominent peak at 1.40 eV, where its cross-section for each volume is 16 μm² per μm³ and ε is −3.9 + 6.5i for the polarisation that absorbs most. By 5 eV that cross-section has risen further, to 46. The sphere's plasmon needs ε₁ near −3.5 and a small ε₂.", "From 0.82 eV to 1.55 eV, ε₁ is negative for one polarisation and positive for another, and that is the widest of several such stretches. But to count as hyperbolic it has to be larger in size than ε₂ in both, and no such range is 0.05 eV wide. Within that stretch it comes nearest at 1.36 eV, where ε is −5.3 + 6.5i along a, −3.1 + 6.9i along b and 13 + 16i along c.", "The remaining notes are on the crystal's structure and ground state.", "Learned potentials relaxed some other structures of this formula and put them higher, and DFT didn't calculate them, so one may still be lower."]}, "run_times": {"this_property": ["Our DFT code, r²SCAN single point with independent-particle optics (10 atoms, 384 k-points, 77 empty bands): 24 min on 4 vCPUs (AMD EPYC)."]}}